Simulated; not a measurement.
{"formula": "Sc2Ir5AlB2", "space_group": "P4/mbm", "property": "Bader charges", "method": {"name": "r²SCAN, with Bader's analysis of the density", "program": "our DFT code", "known_error": "In our tests on over 100 crystals, our DFT code's and VASP's mean charges of an element differed by 0.01 e in the median, and by about 0.3 e at most, in perchlorates, where our DFT code's match a calculation with all the electrons."}, "notes": ["Sites are numbered by element in the order of the structure's list, and are given only where an element's atoms differ by 0.05 e or more.", "A Bader charge is not an oxidation state: in a salt it's usually smaller, and in an alloy it also counts how the atoms share the space.", "Our own script averages the atoms' charges, and gives any maximum of the density on a bond between two like atoms of a non-metal or metalloid to those atoms.", "Electrons between the atoms, as in an electride, count as an atom's unless the density has a maximum there.", "The values leave out spin–orbit coupling."], "caution": "The crystal's structure or ground state is in some doubt; see the notes after the results.", "structure": {"cell": {"a": 9.396, "c": 3.002}, "sites": [["Sc", "4g", 0.1766, 0.6766, 0], ["Ir", "2c", 0, 0.5, 0.5], ["Ir", "8j", 0.0697, 0.2158, 0.5], ["Al", "2a", 0, 0, 0], ["B", "4g", 0.3753, 0.8753, 0]], "relaxed_in": "r²SCAN", "starting_structure": "a calculated one from the Materials Project"}, "values": {"mean_charges_e": {"Sc": 1.67, "Ir": -1.14, "Al": 2.18, "B": 0.08}, "charges_of_unlike_sites_e": {"Ir1": -0.73, "Ir2": -1.24}, "mean_basin_volumes_Å3": {"Sc": 9.3, "Ir": 19.3, "Al": 4.6, "B": 6.4}}, "ground_state": {"method": "r²SCAN", "program": "our DFT code", "energy_above_hull_meV_per_atom": 0, "magnetic_order": "none"}, "notes_on_the_results": {"notes": ["The remaining notes are on the crystal's structure and ground state.", "The ground state's bands, in r²SCAN, touch or overlap only slightly, and that functional can close a real gap."]}, "run_times": {"this_property": ["Our DFT code, r²SCAN single point with Bader charges (20 atoms, 324 k-points): 26 s on 16 vCPUs (AMD EPYC)."]}}